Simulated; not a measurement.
{"formula": "Ag2Au2Zn5", "space_group": "C2/m", "property": "Bader charges", "method": {"name": "r²SCAN, with Bader's analysis of the density", "program": "our DFT code", "known_error": "In our tests on over 100 crystals, our DFT code's and VASP's mean charges of an element differed by 0.01 e in the median, and by about 0.3 e at most, in perchlorates, where our DFT code's match a calculation with all the electrons."}, "notes": ["Sites are numbered by element in the order of the structure's list, and are given only where an element's atoms differ by 0.05 e or more.", "A Bader charge is not an oxidation state: in a salt it's usually smaller, and in an alloy it also counts how the atoms share the space.", "Our own script averages the atoms' charges, and gives any maximum of the density on a bond between two like atoms of a non-metal or metalloid to those atoms.", "Electrons between the atoms, as in an electride, count as an atom's unless the density has a maximum there.", "The values leave out spin–orbit coupling."], "values": {"mean_charges_e": {"Ag": -0.02, "Au": -0.61, "Zn": 0.25}, "charges_of_unlike_sites_e": {"Zn1": 0.08, "Zn2": 0.41, "Zn3": 0.18}, "mean_basin_volumes_Å3": {"Ag": 17.2, "Au": 20.0, "Zn": 13.7}}, "structure": {"cell": {"a": 22.697, "b": 4.379, "c": 2.879, "beta": 93.83}, "sites": [["Ag", "4i", 0.1086, 0, 0.6646], ["Au", "4i", 0.3324, 0, 0.7996], ["Zn", "2a", 0, 0, 0], ["Zn", "4i", 0.2312, 0, 0.2417], ["Zn", "4i", 0.4469, 0, 0.7721]], "relaxed_in": "r²SCAN", "starting_structure": "a calculated one from the Alexandria database"}, "ground_state": {"method": "r²SCAN", "program": "our DFT code", "energy_above_hull_meV_per_atom": 68, "magnetic_order": "none"}, "notes_on_the_results": {"notes": ["The remaining notes are on the crystal's structure and ground state.", "The crystal's relaxation began in space group P-1 with 9 atoms in the primitive cell, and ended within 0.03 Å of the higher symmetry of space group C2/m."]}, "run_times": {"this_property": ["Our DFT code, r²SCAN single point with Bader charges (9 atoms, 720 k-points): 16 s on 16 vCPUs (AMD EPYC)."]}}